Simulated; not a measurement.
{"formula": "Ca2MgP2", "space_group": "Cmc2_1", "property": "Bader charges", "method": {"name": "r²SCAN, with Bader's analysis of the density", "program": "our DFT code", "known_error": "In our tests on over 100 crystals, our DFT code's and VASP's mean charges of an element differed by 0.01 e in the median, and by about 0.3 e at most, in perchlorates, where our DFT code's match a calculation with all the electrons."}, "notes": ["Sites are numbered by element in the order of the structure's list, and are given only where an element's atoms differ by 0.05 e or more.", "A Bader charge is not an oxidation state: in a salt it's usually smaller, and in an alloy it also counts how the atoms share the space.", "Our own script averages the atoms' charges, and gives any maximum of the density on a bond between two like atoms of a non-metal or metalloid to those atoms.", "The remaining notes are on the crystal's structure and ground state.", "The gap in r²SCAN is typically 20 to 30% too narrow, by our tests."], "values": {"mean_charges_e": {"Ca": 1.43, "Mg": 1.58, "P": -2.23}, "charges_of_unlike_sites_e": {"Ca1": 1.41, "Ca2": 1.46}, "mean_basin_volumes_Å3": {"Ca": 14.7, "Mg": 6.4, "P": 41.0}}, "structure": {"cell": {"a": 4.175, "b": 15.83, "c": 7.132}, "sites": [["Ca", "4a", 0, 0.0371, 0], ["Ca", "4a", 0, 0.2021, 0.3394], ["Mg", "4a", 0, 0.4029, 0.1541], ["P", "4a", 0, 0.1757, 0.7454], ["P", "4a", 0, 0.44, 0.7952]], "relaxed_in": "r²SCAN", "starting_structure": "a calculated one, made by putting other elements into a structure from the Materials Project or the Crystallography Open Database and relaxing it with the learned potential PET-OMat"}, "ground_state": {"method": "r²SCAN", "program": "our DFT code", "energy_above_hull_meV_per_atom": 0, "magnetic_order": "none"}, "run_times": {"this_property": ["Our DFT code, r²SCAN single point with Bader charges (10 atoms, 162 k-points): 16 s on 4 vCPUs (AMD EPYC)."]}}